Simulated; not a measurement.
{"formula": "SrCaPtZn", "space_group": "Amm2", "property": "plasma frequency and Fermi velocity", "method": {"name": "r²SCAN", "program": "The DFT code and BoltzTraP2 26.3.1", "known_error": "In our tests on 28 metals, its plasma frequencies missed the measured ones by 13% in the median and were mostly too high, most of all in the magnets Fe and FeSn, at 1.7 and 2.6 times the measured."}, "notes": ["BoltzTraP2 interpolated the bands from 335 irreducible k-points. The sums over the Fermi surface are at 300 K, without spin–orbit coupling. The plasma frequency is Drude's, unscreened. All electrons are taken to have one mean free path λ, which isn't calculated. Correlations that make electrons heavier are left out."], "values": {"plasma_frequency_eV": 3.86, "rms_fermi_velocity_1e5_m_per_s": 5.19, "resistivity_times_mean_free_path_1e-16_ohm_m2": 18.9, "lowest_plasma_frequency_eV": 3.06, "highest_plasma_frequency_eV": 4.61, "resistivity_times_mean_free_path_along_best_axis_1e-16_ohm_m2": 15.0, "resistivity_times_mean_free_path_along_worst_axis_1e-16_ohm_m2": 25.4}, "structure": {"cell": {"a": 4.35, "b": 4.365, "c": 11.163}, "sites": [["Sr", "2a", 0, 0, 0], ["Ca", "2b", 0.5, 0, 0.2846], ["Pt", "2a", 0, 0, 0.7113], ["Zn", "2b", 0.5, 0, 0.5939]], "relaxed_in": "r²SCAN", "starting_structure": "a calculated one from the Alexandria database"}, "ground_state": {"method": "r²SCAN", "program": "dft", "energy_above_hull_meV_per_atom": 23, "magnetic_order": "none"}, "notes_on_the_results": {"notes": ["The plasma frequency is 4.61 eV along a, 3.76 along b and 3.06 along c, with a root mean square of 3.86. On their own k-mesh, these sums have 0.56 states per eV and atom at the Fermi level.", "The resistivity times λ is 15.0 × 10⁻¹⁶ Ω m² along a, 18.9 along b and 25.4 along c, with a harmonic mean of 18.9."]}, "run_times": {"this_property": ["r²SCAN single point with band energies, 3 runs (4 atoms, 400 k-points): from 11 s (bands at 136 k-points) to 20 s (bands at 320 k-points) on 4 vCPUs (AMD EPYC), summing to 51 s.", "BoltzTraP2, band interpolation and Boltzmann transport, 2 runs (4 atoms, 3 bands): 6 s (136 irreducible k-points) and 6 s (335 irreducible k-points) on 4 vCPUs (AMD EPYC).", "Together these used 4.2 vCPU-minutes."]}}